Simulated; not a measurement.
{"molecule": "Ru(allyl)Cl(CO)2", "what": "How (allyl)dicarbonylchlororuthenium ionises, takes up an electron and breaks into ions, in the gas", "formula": "C5H5ClO2Ru", "ligands": {"allyl": "allyl", "CO": "carbonyl"}, "about": "Each species is calculated as one molecule in vacuum, in its lowest form found. Molecules are chosen to fill series, and some have never been made.", "series": ["The ions of Ru(allyl)(CO)2X, in the gas", "The ions of Ru(allyl)Cl(CO)ₙ, in the gas", "Ions by the loss of allyl from Ru(allyl)(CO)2X, in the gas", "Ions by the loss of allyl from Ru(allyl)Cl(CO)ₙ, in the gas", "Ions by the loss of X from Ru(allyl)(CO)2X, in the gas", "Ions by the loss of Cl from Ru(allyl)Cl(CO)ₙ, in the gas", "Ions by the loss of CO from Ru(allyl)(CO)2X, in the gas", "Ions by the loss of CO from Ru(allyl)Cl(CO)ₙ, in the gas"], "method": {"program": "PySCF 2.15.1, with density fitting. Our own code converges most of its orbitals, by direct minimisation, moves the atoms, and does some of its sums in a faster order.", "structures": "Relaxed in ωB97X-D3(BJ) and def2-TZVP (def2-SVP on C and H past 12 atoms), with core potentials beyond Kr, and with diffuse s and p functions for an anion. Differences of its forces gave the harmonic vibrations. Hirshfeld's charges and spins rest on spherical, spin-restricted Hartree–Fock atoms in their ground configurations, with fractional fillings.", "search": "A neutral's shapes, conformers and spins were searched with the learned potential OrbMol-v2, and then with DFT. Each ion was relaxed in its likely spins, first in def2-SVP, from the neutral's structure, from forms that the potential proposed and, with up to 8 atoms, from stretched and bent ones. It's the lowest form that any start reached, even if its bonds changed. Other isomers weren't searched for, and may lie lower.", "energies": "Differences of single points on those structures, with all electrons and scalar relativity (X2C), in x2c-TZVPPall with diffuse s, p and d functions (on H, x2c-TZVPall with a diffuse s). Each electronic state is the lowest found in ωB97X-D3(BJ), and the other methods start from it. Open shells are unrestricted, and so is a singlet where that was found to lower it. The main method is ωB97M-V, whose VV10 term is added after convergence, and B2GP-PLYP is a double hybrid. Each species has the spin that is lowest in ωB97M-V, unless all three other functionals put another lower. PBE0, and r²SCAN more so, tend to spread a hole or an extra electron too widely, which makes such ions too stable. An anion counts only if it holds its electron, in ωB97M-V and at its own structure, since the energy of one that doesn't depends on the basis.", "shared_terms": "Every method's value includes the same spin–orbit shift, from two-component X2C with Boettger's screening, in a split-valence basis, with 30% exact and 70% non-collinear Slater exchange, whose spin part is scaled where a transition metal's spin would otherwise change. In tests that scaling itself lowered a state by up to 0.14 eV (2% of an ionisation energy), and which states had it isn't recorded. The shift can also miss much of a degenerate level's lowering, which matters most in small radicals of heavy metals. Adiabatic values and thresholds are for 0 K, with the same unscaled zero-point energies. Vertical ones have none. An affinity is positive where the anion lies below the neutral.", "neutrals_whose_search_was_refined_in_PBE0-D3(BJ)_in_dft": ["RuCl(CO)2", "allyl", "Ru(allyl)(CO)2", "CO"]}, "checks_against_measurements": ["On 24 measured vertical ionisation energies of transition metals' compounds (d⁰ and d¹⁰ halides and oxides, metallocenes and two carbonyls), ωB97M-V is off by a mean of 0.22 eV (2.3%), which passes the limit of 5% that was set beforehand, as do its trends. It had no case like this one, so this counts as unchecked.", "On 23 measured adiabatic ionisation energies of transition metals' compounds (small oxides, carbonyls, Cp compounds and three monofluorides), ωB97M-V is off by a mean of 0.22 eV (2.9%), which passes the limit of 5% that was set beforehand, as do its trends. It had no case like this one, so this counts as unchecked.", "On 36 measured adiabatic electron affinities of transition metals' compounds (mostly oxides and carbonyls, with only two halides), ωB97M-V is off by a mean of 0.20 eV (9.8%), which passes the limit of 12% that was set beforehand, as do its trends. It had no case like this one, so this counts as unchecked.", "On 14 measured vertical detachment energies (two thirds of them of metal halides' closed-shell anions), ωB97M-V is off by a mean of 0.13 eV (2.7%), but that is too few to judge. It gave no value for 1 more. Its mean signed error is -2.0%, and its largest is 0.22 eV. Its differences between related molecules are 17% off, and 5 of the 5 that are clearly not zero have the right sign. The other methods' mean errors are PBE0-D3(BJ) 11.1% on 14, r²SCAN-D4 15.0% on 14, B2GP-PLYP-D3(BJ) 5.4% on 14, CCSD(T) 1.2% on 14.", "On 16 measured thresholds of dissociative ionisation (of halomethanes, three hydrides and three carbonyls), ωB97M-V is off by a mean of 0.25 eV (2.1%), which passes the limit of 3% that was set beforehand, as do its trends. It had no case like this one, so this counts as unchecked.", "Vertical affinities and the other thresholds have no check of their own."], "check_of_the_search": "120 of these molecules, of up to 25 atoms, were drawn at random and calculated again from other starts, with twice the search. Of 63 main-group ones, 59 kept their ionisation energies and adiabatic affinity within 0.05 eV (about 0.5% of an ionisation energy), and in 1 a value changed by over 0.2 eV or only one search found the ion. Of 57 with a transition metal, 54 kept their ionisation energies and adiabatic affinity within 0.05 eV (about 0.5% of an ionisation energy), and in none a value changed by over 0.2 eV or only one search found the ion.", "check_in_a_second_code": "Psi4 1.11 repeated ωB97M-V's single points for 56 small molecules drawn at random, from its own first guess and with no search for the electronic state. Of 99 adiabatic ionisation energies and affinities, 88 agree within 0.02 eV (about 0.2% of an ionisation energy, or 1% of an affinity), and 9 differ by over 0.1 eV. In 8 of those Psi4's total energies are the higher, as they would be if it stopped in a higher state. The median difference is 0.3 meV. ", "ionisation": {"vertical_ionisation_energy": {"eV": {"ωB97M-V": 8.85, "PBE0-D3(BJ)": 8.77, "r²SCAN-D4": 8.71, "B2GP-PLYP-D3(BJ)": 9.0}, "agreement": "They agree on its sign, and span 0.29 eV (3% of ωB97M-V's).", "of_which_eV": {"spin–orbit": -0.01}}, "adiabatic_ionisation_energy": {"eV": {"ωB97M-V": 8.17, "PBE0-D3(BJ)": 8.15, "r²SCAN-D4": 8.16, "B2GP-PLYP-D3(BJ)": 8.38}, "agreement": "They agree on its sign, and span 0.23 eV (3% of ωB97M-V's).", "of_which_eV": {"zero-point": -0.02, "spin–orbit": 0.0}}, "the_ion's_relaxation_from_the_neutral's_structure_in_ωB97M-V_eV": -0.66, "the_orbital_that_is_emptied_in_ωB97M-V": {"percent_on": {"Ru 4d": 55, "Cl 3p": 25, "C 2p": 11, "O 2p": 6}, "rms_radius_Å": 1.8, "without_that_electron_it_is_a": "doublet"}}, "attachment": {"vertical_electron_affinity": {"eV": {"ωB97M-V": 1.53, "PBE0-D3(BJ)": 1.59, "r²SCAN-D4": 1.62, "B2GP-PLYP-D3(BJ)": 1.58}, "agreement": "They agree on its sign, and span 0.09 eV (6% of ωB97M-V's).", "of_which_eV": {"spin–orbit": 0.0}}, "adiabatic_electron_affinity": {"eV": {"ωB97M-V": 1.96, "PBE0-D3(BJ)": 2.01, "r²SCAN-D4": 2.08, "B2GP-PLYP-D3(BJ)": 2.03}, "agreement": "They agree on its sign, and span 0.12 eV (6% of ωB97M-V's).", "of_which_eV": {"zero-point": 0.06, "spin–orbit": 0.0}}, "anion's_vertical_detachment_energy": {"eV": {"ωB97M-V": 2.42, "PBE0-D3(BJ)": 2.45, "r²SCAN-D4": 2.44, "B2GP-PLYP-D3(BJ)": 2.44}, "agreement": "They agree on its sign, and span 0.03 eV (1% of ωB97M-V's).", "of_which_eV": {"spin–orbit": 0.0}}, "the_ion's_relaxation_from_the_neutral's_structure_in_ωB97M-V_eV": -0.37, "the_extra_electron's_orbital_in_the_relaxed_anion_in_ωB97M-V": {"percent_on": {"Ru 4d": 47, "C 2p": 29, "Ru 5s": 7, "Cl 3p": 6, "C 2s": 4, "O 2p": 4}, "rms_radius_Å": 1.9, "without_that_electron_it_is_a": "singlet"}}, "breaking": {"a_threshold_is": "The least energy that an electron has to bring, for two parts at rest in their lowest forms. An ion can appear later than that, since no barrier or rate of breaking is calculated, and attachment happens only at the molecule's resonances, which aren't calculated either. A negative threshold means that the step gives out energy. To break a bond into neutrals or an ion pair, an electron usually has to excite the molecule first, which can take several eV more than the energy given. Only the breaks that are listed were calculated, and another, such as one within a ligand or the loss of H2 or HX, may need less.", "breaks": [{"parts": [{"species": "RuCl(CO)2", "name": "dicarbonylchlororuthenium", "spins": {"RuCl(CO)2": "doublet"}, "notes": ["Its ions weren't calculated here."]}, {"species": "allyl", "name": "allyl radical", "spins": {"allyl": "doublet", "allyl⁺": "singlet", "allyl⁻": "singlet"}, "in_ωB97M-V_eV": {"adiabatic ionisation energy": 8.01, "adiabatic electron affinity": 0.49}}], "thresholds": [{"bond dissociation energy at 0 K": "Ru(allyl)Cl(CO)2 → RuCl(CO)2 + allyl", "eV": {"ωB97M-V": 2.27, "PBE0-D3(BJ)": 2.14, "r²SCAN-D4": 2.11, "B2GP-PLYP-D3(BJ)": 2.52}, "agreement": "They agree on its sign, and span 0.41 eV (18% of ωB97M-V's).", "of_which_eV": {"zero-point": -0.18, "spin–orbit": 0.0}}, {"dissociative ionisation": "e⁻ + Ru(allyl)Cl(CO)2 → RuCl(CO)2 + allyl⁺ + 2 e⁻", "eV": {"ωB97M-V": 10.28, "PBE0-D3(BJ)": 10.33, "r²SCAN-D4": 10.42, "B2GP-PLYP-D3(BJ)": 10.49}, "agreement": "They agree on its sign, and span 0.21 eV (2% of ωB97M-V's).", "of_which_eV": {"zero-point": -0.12, "spin–orbit": 0.0}, "dissociation_energy_of_Ru(allyl)Cl(CO)2⁺_into_these_in_ωB97M-V_eV": 2.11}, {"dissociative attachment": "e⁻ + Ru(allyl)Cl(CO)2 → RuCl(CO)2 + allyl⁻", "eV": {"ωB97M-V": 1.78, "PBE0-D3(BJ)": 1.74, "r²SCAN-D4": 1.78, "B2GP-PLYP-D3(BJ)": 2.05}, "agreement": "They agree on its sign, and span 0.31 eV (17% of ωB97M-V's).", "of_which_eV": {"zero-point": -0.26, "spin–orbit": 0.0}, "dissociation_energy_of_Ru(allyl)Cl(CO)2⁻_into_these_in_ωB97M-V_eV": 3.74}]}, {"parts": [{"species": "Ru(allyl)(CO)2", "name": "(allyl)dicarbonylruthenium", "spins": {"Ru(allyl)(CO)2": "doublet", "Ru(allyl)(CO)2⁺": "singlet", "Ru(allyl)(CO)2⁻": "singlet"}, "in_ωB97M-V_eV": {"adiabatic ionisation energy": 7.23, "adiabatic electron affinity": 1.54}}, {"species": "Cl", "name": "chlorine atom", "spins": {"Cl": "doublet", "Cl⁺": "triplet", "Cl⁻": "singlet"}, "in_ωB97M-V_eV": {"adiabatic ionisation energy": 12.99, "adiabatic electron affinity": 3.59}}], "thresholds": [{"bond dissociation energy at 0 K": "Ru(allyl)Cl(CO)2 → Ru(allyl)(CO)2 + Cl", "eV": {"ωB97M-V": 3.08, "PBE0-D3(BJ)": 3.03, "r²SCAN-D4": 3.2, "B2GP-PLYP-D3(BJ)": 3.17}, "agreement": "They agree on its sign, and span 0.17 eV (6% of ωB97M-V's).", "of_which_eV": {"zero-point": -0.09, "spin–orbit": -0.04}}, {"dissociative ionisation": "e⁻ + Ru(allyl)Cl(CO)2 → Ru(allyl)(CO)2⁺ + Cl + 2 e⁻", "eV": {"ωB97M-V": 10.3, "PBE0-D3(BJ)": 10.34, "r²SCAN-D4": 10.53, "B2GP-PLYP-D3(BJ)": 10.42}, "agreement": "They agree on its sign, and span 0.23 eV (2% of ωB97M-V's).", "of_which_eV": {"zero-point": -0.05, "spin–orbit": -0.04}, "dissociation_energy_of_Ru(allyl)Cl(CO)2⁺_into_these_in_ωB97M-V_eV": 2.13}, {"dissociative ionisation": "e⁻ + Ru(allyl)Cl(CO)2 → Ru(allyl)(CO)2 + Cl⁺ + 2 e⁻", "eV": {"ωB97M-V": 16.06, "PBE0-D3(BJ)": 16.0, "r²SCAN-D4": 16.23, "B2GP-PLYP-D3(BJ)": 16.05}, "agreement": "They agree on its sign, and span 0.23 eV (1% of ωB97M-V's).", "of_which_eV": {"zero-point": -0.09, "spin–orbit": -0.02}, "dissociation_energy_of_Ru(allyl)Cl(CO)2⁺_into_these_in_ωB97M-V_eV": 7.89}, {"dissociative attachment": "e⁻ + Ru(allyl)Cl(CO)2 → Ru(allyl)(CO)2⁻ + Cl", "eV": {"ωB97M-V": 1.54, "PBE0-D3(BJ)": 1.36, "r²SCAN-D4": 1.38, "B2GP-PLYP-D3(BJ)": 0.97}, "agreement": "They agree on its sign, and span 0.57 eV (37% of ωB97M-V's).", "of_which_eV": {"zero-point": -0.14, "spin–orbit": -0.03}, "dissociation_energy_of_Ru(allyl)Cl(CO)2⁻_into_these_in_ωB97M-V_eV": 3.5}, {"dissociative attachment": "e⁻ + Ru(allyl)Cl(CO)2 → Ru(allyl)(CO)2 + Cl⁻", "eV": {"ωB97M-V": -0.51, "PBE0-D3(BJ)": -0.49, "r²SCAN-D4": -0.37, "B2GP-PLYP-D3(BJ)": -0.34}, "agreement": "They agree on its sign, and span 0.17 eV (33% of ωB97M-V's).", "of_which_eV": {"zero-point": -0.09, "spin–orbit": 0.0}, "dissociation_energy_of_Ru(allyl)Cl(CO)2⁻_into_these_in_ωB97M-V_eV": 1.45}, {"ion pair": "e⁻ + Ru(allyl)Cl(CO)2 → Ru(allyl)(CO)2⁺ + Cl⁻ + e⁻", "eV": {"ωB97M-V": 6.72, "PBE0-D3(BJ)": 6.82, "r²SCAN-D4": 6.96, "B2GP-PLYP-D3(BJ)": 6.91}, "agreement": "They agree on its sign, and span 0.24 eV (4% of ωB97M-V's).", "of_which_eV": {"zero-point": -0.05, "spin–orbit": 0.0}}]}, {"parts": [{"species": "Ru(allyl)Cl(CO)", "name": "(allyl)(carbonyl)chlororuthenium", "spins": {"Ru(allyl)Cl(CO)": "singlet", "Ru(allyl)Cl(CO)⁺": "doublet", "Ru(allyl)Cl(CO)⁻": "doublet"}, "in_ωB97M-V_eV": {"adiabatic ionisation energy": 8.19, "adiabatic electron affinity": 1.72}}, {"species": "CO", "name": "carbon monoxide", "spins": {"CO": "singlet", "CO⁺": "doublet"}, "in_ωB97M-V_eV": {"adiabatic ionisation energy": 14.21}, "notes": ["No form of CO⁻ was found that holds its electron and lies less than 1 eV above CO, in ωB97X-D3(BJ) and without zero-point energy."]}], "thresholds": [{"bond dissociation energy at 0 K": "Ru(allyl)Cl(CO)2 → Ru(allyl)Cl(CO) + CO", "eV": {"ωB97M-V": 1.09, "PBE0-D3(BJ)": 1.24, "r²SCAN-D4": 1.34, "B2GP-PLYP-D3(BJ)": 1.21}, "agreement": "They agree on its sign, and span 0.25 eV (23% of ωB97M-V's).", "of_which_eV": {"zero-point": -0.11, "spin–orbit": 0.0}}, {"dissociative ionisation": "e⁻ + Ru(allyl)Cl(CO)2 → Ru(allyl)Cl(CO)⁺ + CO + 2 e⁻", "eV": {"ωB97M-V": 9.28, "PBE0-D3(BJ)": 9.45, "r²SCAN-D4": 9.58, "B2GP-PLYP-D3(BJ)": 9.67}, "agreement": "They agree on its sign, and span 0.39 eV (4% of ωB97M-V's).", "of_which_eV": {"zero-point": -0.11, "spin–orbit": 0.0}, "dissociation_energy_of_Ru(allyl)Cl(CO)2⁺_into_these_in_ωB97M-V_eV": 1.11}, {"dissociative ionisation": "e⁻ + Ru(allyl)Cl(CO)2 → Ru(allyl)Cl(CO) + CO⁺ + 2 e⁻", "eV": {"ωB97M-V": 15.3, "PBE0-D3(BJ)": 15.21, "r²SCAN-D4": 15.18, "B2GP-PLYP-D3(BJ)": 15.24}, "agreement": "They agree on its sign, and span 0.12 eV (1% of ωB97M-V's).", "of_which_eV": {"zero-point": -0.1, "spin–orbit": 0.0}, "dissociation_energy_of_Ru(allyl)Cl(CO)2⁺_into_these_in_ωB97M-V_eV": 7.13}, {"dissociative attachment": "e⁻ + Ru(allyl)Cl(CO)2 → Ru(allyl)Cl(CO)⁻ + CO", "eV": {"ωB97M-V": -0.63, "PBE0-D3(BJ)": -0.42, "r²SCAN-D4": -0.26, "B2GP-PLYP-D3(BJ)": -0.38}, "agreement": "They agree on its sign, and span 0.37 eV (59% of ωB97M-V's).", "of_which_eV": {"zero-point": -0.19, "spin–orbit": -0.01}, "dissociation_energy_of_Ru(allyl)Cl(CO)2⁻_into_these_in_ωB97M-V_eV": 1.33}, {"ion pair": "e⁻ + Ru(allyl)Cl(CO)2 → Ru(allyl)Cl(CO)⁻ + CO⁺ + e⁻", "eV": {"ωB97M-V": 13.59, "PBE0-D3(BJ)": 13.56, "r²SCAN-D4": 13.57, "B2GP-PLYP-D3(BJ)": 13.65}, "agreement": "They agree on its sign, and span 0.09 eV (1% of ωB97M-V's).", "of_which_eV": {"zero-point": -0.18, "spin–orbit": -0.01}}]}], "notes": ["Some or all of the channels that give an ion of RuCl(CO)2 are missing here, and they may need much less than those given."]}, "structures": [{"species": "Ru(allyl)Cl(CO)2", "spin": "singlet", "spins_relaxed": ["singlet", "triplet", "quintet"], "starts_relaxed": {"by the learned potential": 38, "by DFT": 8}, "in_ωB97X-D3(BJ)": {"parts": [{"part": "Ru", "count": 1, "Hirshfeld_charge_e": 0.35}, {"part": "allyl", "count": 1, "distances_Å": {"Ru–C": [2.106, 2.183, 2.345]}, "Hirshfeld_charge_e": 0.03}, {"part": "Cl", "count": 1, "distances_Å": {"Ru–Cl": 2.33}, "Hirshfeld_charge_e": -0.35}, {"part": "CO", "count": 1, "distances_Å": {"Ru–C": 1.906}, "Hirshfeld_charge_e": 0.01}, {"part": "CO", "count": 1, "distances_Å": {"Ru–C": 1.867}, "Hirshfeld_charge_e": -0.04}], "angles_degrees": {"C–Ru–C": [92], "C–Ru–Cl": [90, 164], "C–Ru–allyl": [92, 136], "Cl–Ru–allyl": [97]}, "zero_point_energy_eV": 2.479, "atoms_Å": "Ru 0.000 0.000 0.000; C 1.771 -1.282 -0.849; C 2.173 -0.179 -0.115; C 1.704 0.031 1.237; H 1.590 -2.253 -0.380; H 1.923 -1.282 -1.932; H 2.572 0.682 -0.660; H 1.755 -0.799 1.951; H 1.932 1.003 1.686; Cl 0.201 1.708 -1.572; C -1.198 1.070 1.025; O -1.840 1.727 1.697; C -0.501 -1.543 0.924; O -0.821 -2.492 1.478"}}, {"species": "Ru(allyl)Cl(CO)2⁺", "spin": "doublet", "⟨S²⟩_in_ωB97M-V": 0.76, "spins_relaxed": ["doublet", "quartet"], "starts_relaxed": {"by the learned potential": 34, "by DFT": 4}, "in_ωB97X-D3(BJ)": {"parts": [{"part": "Ru", "count": 1, "Hirshfeld_charge_e": 0.5, "Hirshfeld_spin": 0.56}, {"part": "allyl", "count": 1, "distances_Å": {"Ru–C": [2.192, 2.227, 2.232]}, "Hirshfeld_charge_e": 0.3, "Hirshfeld_spin": 0.11}, {"part": "Cl", "count": 1, "distances_Å": {"Ru–Cl": 2.211}, "Hirshfeld_charge_e": -0.1, "Hirshfeld_spin": 0.29}, {"part": "CO", "count": 1, "distances_Å": {"Ru–C": 1.838}, "Hirshfeld_charge_e": 0.13, "Hirshfeld_spin": -0.01}, {"part": "CO", "count": 1, "distances_Å": {"Ru–C": 2.019}, "Hirshfeld_charge_e": 0.18, "Hirshfeld_spin": 0.06}], "angles_degrees": {"C–Ru–C": [91], "C–Ru–Cl": [95, 105], "C–Ru–allyl": [98, 118], "Cl–Ru–allyl": [135]}, "zero_point_energy_eV": 2.456, "atoms_Å": "Ru 0.000 0.000 0.000; C 0.018 -1.655 -1.438; C 1.263 -0.989 -1.552; C 1.258 0.397 -1.794; H -0.025 -2.685 -1.076; H -0.831 -1.332 -2.058; H 2.179 -1.480 -1.205; H 0.484 0.830 -2.443; H 2.192 0.962 -1.731; Cl -1.843 -0.427 1.144; C 1.134 -0.721 1.254; O 1.812 -1.183 2.034; C 0.519 1.876 0.539; O 0.828 2.917 0.828"}}, {"species": "Ru(allyl)Cl(CO)2⁻", "spin": "doublet", "⟨S²⟩_in_ωB97M-V": 0.75, "starts_relaxed": {"by the learned potential": 30, "by DFT": 3}, "in_ωB97X-D3(BJ)": {"parts": [{"part": "Ru", "count": 1, "Hirshfeld_charge_e": 0.24, "Hirshfeld_spin": 0.71}, {"part": "allyl", "count": 1, "distances_Å": {"Ru–C": [2.201, 2.229, 2.268]}, "Hirshfeld_charge_e": -0.35, "Hirshfeld_spin": 0.11}, {"part": "Cl", "count": 1, "distances_Å": {"Ru–Cl": 2.47}, "Hirshfeld_charge_e": -0.47, "Hirshfeld_spin": 0.05}, {"part": "CO", "count": 1, "distances_Å": {"Ru–C": 1.879}, "Hirshfeld_charge_e": -0.19, "Hirshfeld_spin": 0.03}, {"part": "CO", "count": 1, "distances_Å": {"Ru–C": 1.844}, "Hirshfeld_charge_e": -0.24, "Hirshfeld_spin": 0.1}], "angles_degrees": {"C–Ru–C": [92], "C–Ru–Cl": [91, 156], "C–Ru–allyl": [100, 134], "Cl–Ru–allyl": [95]}, "zero_point_energy_eV": 2.415, "atoms_Å": "Ru 0.000 0.000 0.000; C -0.209 1.611 1.526; C -0.611 2.099 0.250; C 0.244 2.080 -0.871; H 0.825 1.742 1.859; H -0.965 1.574 2.317; H -1.679 2.277 0.074; H -0.164 2.337 -1.852; H 1.325 2.193 -0.742; Cl 2.398 -0.073 0.590; C 0.319 -1.062 -1.517; O 0.498 -1.674 -2.480; C -1.769 -0.517 0.073; O -2.898 -0.799 0.085"}}], "run_times": ["search over shapes, conformers and spins, with the learned potential OrbMol-v2, 2 runs (12 to 14 atoms): 40 to 62 s each on 4 vCPUs (AMD EPYC, Intel Xeon).", "ωB97X-D3(BJ) relaxations of a neutral species, with its vibrations, and its single points in four functionals and with spin–orbit coupling, and its ions at that structure, its Hartree–Fock orbitals and its dipole in small fields, in PySCF, 3 runs (12 to 14 atoms): 1,115 to 2,537 s each on 8 vCPUs (AMD EPYC, Intel Xeon).", "search over the ions' shapes, conformers and spins, with the learned potential OrbMol-v2, 4 runs (8 to 14 atoms): 38 to 96 s each on 4 vCPUs (AMD EPYC, Intel Xeon).", "ωB97X-D3(BJ) relaxations of a cation, with its vibrations, and its single points in four functionals and with spin–orbit coupling, in PySCF, 3 runs (12 to 14 atoms): 814 to 1,278 s each on 8 vCPUs (AMD EPYC).", "ωB97X-D3(BJ) relaxations of an anion, with its vibrations, and its single points in four functionals and with spin–orbit coupling, in PySCF, 3 runs (12 to 14 atoms): 954 to 3,254 s each on 8 vCPUs (AMD EPYC).", "ωB97X-D3(BJ) relaxations of a neutral species, with its vibrations, and its single points in four functionals and with spin–orbit coupling, in PySCF (6 atoms): 340 s on 8 vCPUs (AMD EPYC).", "ωB97X-D3(BJ) relaxations of a neutral species, with its vibrations, and its single points in four functionals and with spin–orbit coupling, and its ions at that structure, its Hartree–Fock orbitals and its dipole in small fields, in PySCF, 3 runs (1 to 8 atoms): 20 to 275 s each on 4 vCPUs (AMD EPYC).", "ωB97X-D3(BJ) relaxations of a cation, with its vibrations, and its single points in four functionals and with spin–orbit coupling, in PySCF, 3 runs (1 to 8 atoms): 14 to 130 s each on 4 vCPUs (AMD EPYC).", "ωB97X-D3(BJ) relaxations of an anion, with its vibrations, and its single points in four functionals and with spin–orbit coupling, in PySCF, 2 runs (1 to 8 atoms): 13 to 205 s each on 4 vCPUs (AMD EPYC).", "ωB97X-D3(BJ) relaxations of an anion, in PySCF (2 atoms): 14 s on 4 vCPUs (AMD EPYC)."]}